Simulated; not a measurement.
{"formula": "NbSe2", "space_group": "P-6m2", "property": "phonon spectrum", "method": {"name": "harmonic phonons by finite displacements in r²SCAN+rVV10", "program": "The DFT code for the forces and phonopy 4.13 for the interpolation, with our own scripts for the force constants and sums", "known_error": "In our tests on crystals that r²SCAN makes magnetic metals, the highest optical frequency at Γ, without any longitudinal shift, was typically 4% from the measured one and at worst 19% (12 crystals), but it gave a stable ferromagnet (hcp Co) a large imaginary mode in two programs."}, "notes": ["The force constants are from frozen waves at 4 distinct wavevectors, on a superlattice that is at least 6 Å across. The softest waves were calculated again with more k-points.", "The electrons are smeared by 0.15 eV, which weakens any anomaly that comes from the Fermi surface.", "The sums over the modes are given whether or not the crystal survives to each temperature, and leave out anharmonicity, thermal expansion, the electrons' part and the spins' part.", "The k-points can move a metal's low modes far: in our tests a denser mesh raised one by half in one metal, and made a large imaginary one real in another.", "The spectrum is that of this magnetic state, and weak moments that the real metal lacks could hide an instability.", "An instability that the Fermi surface causes between the calculated wavevectors could be missed, as could a weak one to a uniform strain.", "The Debye temperature is that of a Debye spectrum with the same mean frequency, and can lie far from the usual one, which rests on the sound waves.", "The dispersion's lines are in the reciprocal axes of the conventional cell, and run from Γ up to the wave that doubles the primitive cell. A point with * is interpolated, which is least sure for the lowest branches, and can make a real mode imaginary. On a superlattice under 10 Å across, a low mode with * can be off by half or more, as one was in our test of HfVGe.", "The remaining notes are on the crystal's structure and ground state.", "r²SCAN+rVV10 can give a metal moments that are too large, or that the real one lacks, and can choose the wrong order."], "caution": "Some of these results are doubtful; see the notes after them.", "structure": {"cell": {"a": 3.481, "c": 25.451}, "sites": [["Nb", "1a", 0, 0, 0], ["Nb", "1d", "1/3", "2/3", 0.5], ["Nb", "2g", 0, 0, 0.2474], ["Se", "2g", 0, 0, 0.4346], ["Se", "2h", "1/3", "2/3", 0.1827], ["Se", "2i", "2/3", "1/3", 0.0653], ["Se", "2i", "2/3", "1/3", 0.3123]], "relaxed_in": "r²SCAN+rVV10", "starting_structure": "a calculated one from the Materials Project"}, "values": {"has_imaginary_modes": false, "highest_frequency_cm-1": 309, "optical_frequencies_at_gamma_cm-1": [16, 16, 17, 17, 25, 25, 32, 33, 47, 133, 133, 135, 135, 148, 148, 148, 148, 150, 150, 150, 150, 216, 218, 225, 227, 233, 233, 235, 235, 299, 299, 308, 309], "frequencies_at_zone_boundary_cm-1": {"A": [8, 8, 10, 10, 17, 17, 20, 20, 24, 24, 43, 43, 133, 133, 135, 135, 150, 150, 150, 150, 155, 155, 155, 155, 217, 218, 226, 227, 233, 233, 235, 235, 299, 299, 308, 309], "M": [102, 103, 104, 104, 108, 112, 114, 115, 126, 126, 147, 155, 155, 155, 158, 160, 162, 162, 182, 183, 190, 191, 195, 197, 207, 207, 209, 209, 229, 230, 238, 239, 255, 255, 268, 272], "L": [103, 103, 104, 104, 108, 112, 114, 115, 126, 126, 147, 155, 155, 155, 158, 160, 162, 162, 182, 183, 190, 190, 195, 196, 207, 207, 209, 209, 229, 230, 238, 239, 255, 255, 268, 272]}, "dispersion_cm-1": {"(ζ, 0, 0)": {"ζ = 0": [0, 0, 0, 16, 16, 17, 17, 25, 25, 32, 33, 47, 133, 133, 135, 135, 147, 147, 148, 148, 150, 150, 150, 150, 216, 218, 225, 227, 233, 233, 235, 235, 299, 299, 308, 309], "ζ = 1/4*": [62, 65, 66, 69, 73, 74, 90, 91, 112, 115, 116, 117, 145, 146, 146, 148, 156, 157, 160, 160, 163, 165, 178, 179, 199, 199, 224, 224, 232, 233, 259, 260, 271, 272, 276, 278], "ζ = 1/2": [102, 103, 104, 104, 108, 112, 114, 115, 126, 126, 147, 155, 155, 155, 158, 160, 162, 162, 182, 183, 190, 191, 195, 197, 207, 207, 209, 209, 229, 230, 238, 239, 255, 255, 268, 272]}, "(ζ, ζ, 0)": {"ζ = 0": [0, 0, 0, 16, 16, 17, 17, 25, 25, 32, 33, 47, 133, 133, 135, 135, 147, 147, 148, 148, 150, 150, 150, 150, 216, 218, 225, 227, 233, 233, 235, 235, 299, 299, 308, 309], "ζ = 1/3*": [111, 111, 112, 116, 128, 128, 128, 128, 136, 142, 148, 150, 173, 175, 175, 175, 177, 177, 177, 177, 178, 179, 181, 181, 214, 214, 222, 222, 223, 223, 228, 230, 238, 242, 266, 269], "ζ = 1/2": [102, 103, 104, 104, 108, 112, 114, 115, 126, 126, 147, 155, 155, 155, 158, 160, 162, 162, 182, 183, 190, 191, 195, 197, 207, 207, 209, 209, 229, 230, 238, 239, 255, 255, 268, 272]}, "(0, 0, ζ)": {"ζ = 0": [0, 0, 0, 16, 16, 17, 17, 25, 25, 32, 33, 47, 133, 133, 135, 135, 147, 147, 148, 148, 150, 150, 150, 150, 216, 218, 225, 227, 233, 233, 235, 235, 299, 299, 308, 309], "ζ = 1/4*": [4, 4, 9, 13, 13, 19, 19, 25, 25, 25, 39, 46, 133, 133, 135, 135, 148, 148, 148, 148, 152, 152, 153, 153, 217, 218, 226, 227, 233, 233, 235, 235, 299, 299, 308, 309], "ζ = 1/2": [8, 8, 10, 10, 17, 17, 20, 20, 24, 24, 43, 43, 133, 133, 135, 135, 150, 150, 150, 150, 155, 155, 155, 155, 217, 218, 226, 227, 233, 233, 235, 235, 299, 299, 308, 309]}}, "density_of_states": {"bin_width_cm-1": 20, "percent_of_modes": [0, 1, 3, 4, 6, 9, 9, 15, 12, 10, 5, 12, 6, 6, 2, 0]}, "mean_frequency_cm-1": 169, "mean_frequency_by_element_cm-1": {"Nb": 175, "Se": 166}, "debye_temperature_of_the_mean_frequency_K": 325, "widest_gap_cm-1": 0, "zero_point_energy_meV_per_atom": 31.5, "vibrational_free_energy_meV_per_atom": {"50 K": 31, "100 K": 28, "200 K": 10, "298 K": -19, "600 K": -151, "1000 K": -385}, "vibrational_entropy_J_per_K_mol_atoms": {"50 K": 2.9, "100 K": 10.4, "200 K": 23.7, "298 K": 32.8, "600 K": 49.6, "1000 K": 62.2}, "isochoric_heat_capacity_J_per_K_mol_atoms": {"50 K": 6.4, "100 K": 15.6, "200 K": 21.8, "298 K": 23.5, "600 K": 24.6, "1000 K": 24.8}, "isochoric_specific_heat_at_298_K_J_per_g_K": 0.281, "mean_on_site_force_constant_N_per_m": {"Nb": 197, "Se": 142}, "rms_displacement_along_one_axis_at_298_K_Å": {"Nb": 0.079, "Se": 0.081}, "rms_displacement_along_one_axis_at_0_K_Å": {"Nb": 0.037, "Se": 0.039}, "rms_displacement_by_axis_at_298_K_Å": {"Nb": {"c": 0.088, "perpendicular to c": 0.074}, "Se": {"c": 0.083, "perpendicular to c": 0.08}}}, "measured": ["Measured on NbSe2 (P63/mmc): Debye temperature 210 K.", "Measured on NbSe2 (P63/mmc): heat capacity 73.52 J/(mol K) (298.15 K).", "Measured on NbSe2 (P63/mmc): heat capacity 73.52 J/(mol K), or 24.507 J/(K·mol of atoms) (298.15 K).", "Measured on NbSe2 (P63/mmc): standard entropy 103.5 J/(mol K) (298.15 K).", "Measured on NbSe2 (P63/mmc): standard entropy 103.5 J/(mol K), or 34.5 J/(K·mol of atoms) (298.15 K)."], "ground_state": {"method": "r²SCAN+rVV10", "program": "dft", "energy_above_hull_meV_per_atom": 24, "magnetic_order": "ferromagnetic", "kind_of_order_is_decided_in_this_method": false}, "notes_on_the_results": {"notes": ["The zone's boundary is listed only where a wave doubles the cell. The softest mode there has 63% of its kinetic energy on Se and 37% on Nb, and moves the atoms mostly perpendicular to c.", "The spectrum has no gap wider than 6 cm⁻¹.", "The displacements are rough, since they rest on long waves that slide layers, chains or molecules past one another.", "The forces are those of its calculated ferromagnetic order at 0 K.", "The remaining notes are on the crystal's structure and ground state.", "The crystal lies 24 meV per atom above another structure of this formula, a measured one (COD 1539310) in space group P6_3/mmc.", "The magnetic order is undecided, since the lowest states are too close to rank with confidence."]}, "run_times": {"this_property": ["r²SCAN+rVV10 single point, 46 runs (spin-polarised): from 54 s (12 atoms, 384 k-points) to 12 min (24 atoms, 192 k-points) on 16 vCPUs (AMD EPYC), summing to 4.0 h.", "r²SCAN+rVV10 single point, 6 runs (24 atoms, 512 k-points, spin-polarised): 6.2 to 8.2 min each on 32 vCPUs (AMD EPYC), summing to 42 min.", "phonopy, phonon spectrum and thermal properties from given force constants (12 atoms): 2 s on 4 vCPUs (Intel Xeon).", "phonopy, phonon density of states from given force constants (12 atoms): 1 s on 4 vCPUs (Intel Xeon).", "phonopy, phonon dispersion from given force constants (12 atoms): 2 s on 4 vCPUs (Intel Xeon).", "Together these used 86 vCPU-hours."]}}